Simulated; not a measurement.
{"formula": "K6LiFe24S26Cl", "space_group": "Pmm2", "property": "refractive index and optical absorption", "method": {"name": "r²SCAN by independent particles, moved to HSE06's gap, without excitons, local fields, phonons or spin–orbit coupling", "program": "dft", "known_error": "We have no test on magnets, and in our tests on 54 other crystals with direct gaps over 1.2 eV, it missed the refractive index measured below the gap by 3% on average."}, "notes": ["HSE06 can hold up moments and open a false gap in a compound that is really a metal, as many with one d electron or a mixed valence are.", "The onsets share the error of HSE06's gap. In our tests on 44 magnetic insulators of 3d metals, HSE06 missed the measured gap, mostly an edge of absorption, by 0.7 eV on average, and was usually too wide.", "Coordinates of k are in the reciprocal axes of the conventional cell.", "The remaining notes are on the crystal's structure and ground state.", "r²SCAN can choose the wrong magnetic order, or give one to a crystal that really has none."], "caution": "Some of these results are doubtful; see the notes after them.", "values": {"refractive_index_at_long_wavelengths": 2.73, "electronic_permittivity": 7.46, "refractive_index_at_589_nm": 3.13, "refractive_index_at_589_nm_by_polarisation": {"along a": 3.36, "along b": 2.78, "along c": 3.23}, "birefringence_at_long_wavelengths": 0.109, "birefringence_at_589_nm": 0.578, "abbe_number": null, "onset_of_direct_absorption_at_1_per_μm_eV": 1.55, "onset_above_band_gap_eV": 0.0, "onset_of_direct_absorption_at_10_per_μm_eV": 2.27, "direct_absorption_at_589_nm_per_μm": 5.5, "efficiency_of_an_ideal_solar_cell_0.5_μm_thick_by_direct_absorption_percent": 30.3}, "structure": {"cell": {"a": 10.343, "b": 10.375, "c": 10.696}, "sites": [["K", "1a", 0, 0, 0], ["K", "1a", 0, 0, 0.4104], ["K", "2e", 0.3001, 0, 0.7042], ["K", "2g", 0, 0.2984, 0.7058], ["Li", "1d", 0.5, 0.5, 0.2039], ["Fe", "4i", 0.1259, 0.3731, 0.0717], ["Fe", "4i", 0.1257, 0.3736, 0.3395], ["Fe", "4i", 0.3737, 0.1253, 0.0753], ["Fe", "4i", 0.3741, 0.1249, 0.3366], ["Fe", "4i", 0.3744, 0.3748, 0.8372], ["Fe", "4i", 0.3746, 0.3746, 0.5747], ["S", "1b", 0, 0.5, 0.4758], ["S", "1b", 0, 0.5, 0.9361], ["S", "1c", 0.5, 0, 0.4718], ["S", "1c", 0.5, 0, 0.9382], ["S", "1d", 0.5, 0.5, 0.4384], ["S", "1d", 0.5, 0.5, 0.9715], ["S", "2e", 0.2483, 0, 0.2067], ["S", "2f", 0.2464, 0.5, 0.2055], ["S", "2f", 0.2509, 0.5, 0.7067], ["S", "2g", 0, 0.252, 0.2058], ["S", "2h", 0.5, 0.2494, 0.2064], ["S", "2h", 0.5, 0.2506, 0.7065], ["S", "4i", 0.2346, 0.2353, 0.9427], ["S", "4i", 0.2352, 0.2372, 0.469], ["Cl", "1a", 0, 0, 0.7047]], "relaxed_in": "r²SCAN", "starting_structure": "a measured one from the Crystallography Open Database"}, "ground_state": {"method": "r²SCAN", "program": "dft", "energy_above_hull_meV_per_atom": 0, "magnetic_order": "ferrimagnetic"}, "notes_on_the_results": {"notes": ["Every transition is moved up by 1.38 eV, which makes the least direct gap 1.55 eV, as in HSE06. That is also its band gap, to within 0.02 eV.", "The transition across r²SCAN's least direct gap, at the zone-boundary point k = (0.5, 0.5, 0), is forbidden or nearly so: its Kane energy 2|p|²/m is under 0.01 eV. The first transition at that point whose mean Kane energy is 1 eV or more lies 1.24 eV higher.", "The polarisations' onsets lie close together: their spread, from where one reaches 1 per μm to where all do, is 0.03 eV.", "Up to 9 eV, the mean ε₂, smoothed by 0.1 eV, has a peak of 7.9 at 3.4 eV.", "Light of 589 nm lies above the direct gap, so the index there is the real part of a complex one, which we haven't tested and which can change fast with the wavelength. The mean index rises by 0.0389 from 656 to 486 nm, for an Abbe number of 54.9, which doesn't count, since the crystal absorbs at or near those wavelengths.", "Sunlight (AM1.5G) offers 27.5 mA/cm² above the band gap of 1.54 eV, of which a film 500 nm thick on a mirror, with no reflection at its front, absorbs 26.5. With only the radiative loss of a perfect absorber with that gap, a film's efficiency would be 30.3%. That is as uncertain as the absorption near the edge.", "The shift exceeds the gap that it corrects, so the strength of the absorption near the edge is uncertain. Where that absorption is strong, the index is uncertain too, even at long wavelengths. In a magnet one shift for all transitions is crude, and those within an ion's own shell, which colour many such crystals, are missing.", "The remaining notes are on the crystal's structure and ground state.", "The crystal's structure is within 0.1 Å of space group P4/mmm.", "The crystal's relaxation began in space group Pm-3m with 58 atoms in the primitive cell, and didn't keep that symmetry.", "Its opposed Fe moments are equal, as in an antiferromagnet, and it counts as ferrimagnetic only because no symmetry relates their sites.", "Without a U, the gap in r²SCAN of a compound with moments on an open d shell can be several times too narrow."]}, "run_times": {"this_property": ["HSE06 single point with band energies (58 atoms, 4 k-points, bands at 3 k-points, spin-polarised): 3.0 min on 32 vCPUs (Intel Xeon).", "r²SCAN single point with independent-particle optics (58 atoms, 36 k-points, 18-point k-mesh for the optics, 642 bands, k·p interpolation between the k-points, spin-polarised): 18 min on 16 vCPUs (Intel Xeon).", "r²SCAN single point with independent-particle optics (58 atoms, 36 k-points, 1 k-point for the optics, 189 empty bands, spin-polarised): 31 min on 16 vCPUs (Intel Xeon).", "Together these used 15 vCPU-hours."]}}